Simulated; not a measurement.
{"formula": "Ba3LaInS6", "space_group": "R-3c", "property": "lattice thermal conductivity", "of": {"temperature_K": 600}, "method": {"name": "the phonons' Boltzmann equation with three-phonon, four-phonon and isotope scattering, and wave-like tunnelling between branches, on forces from r²SCAN+rVV10", "program": "The DFT code, phono3py 4.13 and FourPhonon 1.3, with our own scripts for the force constants", "known_error": "In our test of r²SCAN near 300 K on 7 crystals with such strongly damped phonons, it was typically a factor of 1.4 from the measured value, and mostly too low."}, "notes": ["The crystal is taken as perfectly ordered, and any mixing of its elements on one kind of site, as in a solid solution, would usually lower the conductivity, and greatly if their masses differ widely.", "The conductivity is a mean over directions, for the perfect lattice as it is at 0 K, whether or not that survives to this temperature.", "The force constants were fitted to the forces in 64 randomly displaced supercells, with Born charges found by perturbation theory with r²SCAN.", "The strongest bonds set the cubic forces' share, which says little of a loosely held atom.", "The carriers' medians are weighted by the heat that each mode carries, and that of the free path needn't be the product of the other two. These medians follow whichever modes still carry the heat, so more scattering can raise them.", "Branches are counted from the lowest at each wavevector.", "The phonons' mesh has 375 wavevectors, and a listed mode's share of the heat is that of all its equivalent wavevectors together. The modes nearest Γ also stand for the longer waves that the mesh misses, so their shares, and those of the lowest frequencies, depend on the mesh.", "Tunnelling between branches is in the conductivity, and is left out of the shares of the heat and of the medians.", "Wavevectors q are in the reciprocal axes of the conventional cell.", "The remaining notes are on the crystal's structure and ground state.", "The gap in r²SCAN+rVV10 is typically 20 to 30% too narrow, by our tests."], "caution": "Some of these results are doubtful; see the notes after them.", "structure": {"cell": {"a": 12.141, "c": 14.146}, "sites": [["Ba", "18e", 0.3788, 0, 0.25], ["La", "6a", 0, 0, 0.25], ["In", "6b", 0, 0, 0], ["S", "36f", 0.0274, 0.1869, 0.388]], "relaxed_in": "r²SCAN+rVV10", "starting_structure": "a guess, made by putting other elements into another crystal's structure, and relaxing or resizing it with learned potentials"}, "values": {"conductivity_W_per_m_K": 1.0, "conductivity_by_axis_W_per_m_K": {"a": 0.91, "b": 0.91, "c": 1.3}, "isotopically_pure_conductivity_W_per_m_K": 1.0, "conductivity_in_100_nm_grains_W_per_m_K": 0.87, "conductivity_by_axis_within_one_100_nm_grain_W_per_m_K": {"a": 0.76, "b": 0.76, "c": 1.1}, "frequency_below_which_heat_is_carried_in_100_nm_grains_cm-1": {"50%": 45, "90%": 138}, "percent_of_heat_by_the_lowest_three_branches_in_100_nm_grains": 68, "lattice_thermal_diffusivity_mm2_per_s": 0.7, "isochoric_heat_capacity_MJ_per_m3_K": 1.49, "heat_carriers": {"median_free_path_nm": 16, "median_speed_km_per_s": 2.3, "median_lifetime_ps": 5.9, "percent_of_heat_capacity_that_carries_half_the_heat": 0.52}, "frequency_below_which_heat_is_carried_cm-1": {"50%": 35, "90%": 124}, "percent_of_heat_by_frequency_cm-1": {"0 to 20": 14, "20 to 40": 41, "40 to 60": 22, "60 to 80": 6, "80 to 100": 4, "100 to 120": 2, "120 to 140": 3, "140 to 160": 1, "160 to 180": 1, "180 to 200": 1, "over 200": 4}, "percent_of_heat_by_branch": {"1": 21, "2": 26, "3": 29, "4": 3, "5": 2, "6": 1, "7 to 66": 20}, "modes_that_carry_the_most_heat": [{"branch": 3, "at": "q = (1/5, 0, 0)", "equivalent_wavevectors": 6, "frequency_cm-1": 27, "speed_km_per_s": 4.2, "lifetime_ps": 16, "percent_of_heat": 7.4}, {"branch": 3, "at": "q = (0, 0, 1/5)", "equivalent_wavevectors": 2, "frequency_cm-1": 24, "speed_km_per_s": 4.9, "lifetime_ps": 31, "percent_of_heat": 5.1}, {"branch": 2, "at": "q = (1/5, 0, 0)", "equivalent_wavevectors": 6, "frequency_cm-1": 16, "speed_km_per_s": 2.4, "lifetime_ps": 22, "percent_of_heat": 3.6}, {"branch": 1, "at": "q = (1/5, 0, 0)", "equivalent_wavevectors": 6, "frequency_cm-1": 15, "speed_km_per_s": 2.4, "lifetime_ps": 23, "percent_of_heat": 3.6}, {"branch": 3, "at": "q = (1/5, 0, 1/5)", "equivalent_wavevectors": 6, "frequency_cm-1": 35, "speed_km_per_s": 4.2, "lifetime_ps": 8.5, "percent_of_heat": 3.3}, {"branch": 2, "at": "q = (0, 1/5, 1/5)", "equivalent_wavevectors": 6, "frequency_cm-1": 21, "speed_km_per_s": 2.6, "lifetime_ps": 22, "percent_of_heat": 3.3}, {"branch": 2, "at": "q = (1/5, 0, 1/5)", "equivalent_wavevectors": 6, "frequency_cm-1": 21, "speed_km_per_s": 2.6, "lifetime_ps": 21, "percent_of_heat": 3.1}, {"branch": 3, "at": "q = (0, 1/5, 1/5)", "equivalent_wavevectors": 6, "frequency_cm-1": 34, "speed_km_per_s": 4.1, "lifetime_ps": 7.3, "percent_of_heat": 2.8}], "heat_capacity_weighted_anharmonic_linewidth_percent_of_frequency": 6.4, "cubic_forces_at_classical_thermal_displacements_percent_of_harmonic": 26, "four_phonon_percent_of_heat_carrying_phonons_scattering": 8, "tunnelling_percent_of_conductivity": 25}, "ground_state": {"method": "r²SCAN+rVV10", "program": "dft", "energy_above_hull_meV_per_atom": 0, "magnetic_order": "none"}, "notes_on_the_results": {"notes": ["The conductivity would be 7% higher without four-phonon scattering, and unchanged in the relaxation-time approximation.", "Our own correction for the longest sound waves, which phono3py's mesh samples poorly, gives 12% of the conductivity.", "The grains' walls are taken to scatter every phonon. The conductivity in grains includes 0.26 W/(m K) of tunnelling, which was calculated again with the walls' scattering added to the modes' widths. The values by axis within one grain include tunnelling.", "Tunnelling isn't calculated again for the mean values without four-phonon scattering and with one isotope of each element, but is held at 0.26 W/(m K).", "By the fitted force constants, the lowest optical mode at Γ is 58 cm⁻¹, with 48% of its kinetic energy on La, 35% on Ba and 16% on S; and the lowest mode of the waves that double the cell, at q = (1/2, 0, 1/2), is 43 cm⁻¹, moving the atoms mostly perpendicular to c, with 50% of its kinetic energy on Ba, 21% on La, 19% on S and 10% on In. A mode can be low because its atoms are heavy, so these shares needn't show which atom is held most loosely.", "At 600 K its phonons are strongly damped. Heat then also shifts their frequencies, which is left out, and can change the value by a third or more.", "A separate calculation of its harmonic spectrum, by frozen waves, found no imaginary mode at its own wavevectors."]}, "run_times": {"this_property": ["Drawing of randomly displaced supercells: 2 s on 4 vCPUs (Intel Xeon).", "r²SCAN+rVV10 single point, 68 runs: from 11 s (66 atoms, 4 k-points) to 57 s (110 atoms, 2×2×2 k-mesh) on 16 vCPUs, summing to 27 min.", "r²SCAN DFPT permittivity and Born charges with their ground state (22 atoms, 32 k-points, further k-points of its own for the field's response): 25 s on 16 vCPUs (AMD EPYC).", "phono3py and FourPhonon, phonon Boltzmann transport with three-phonon scattering and randomly sampled four-phonon processes, after a fit of force constants to given forces (22 atoms, 375 three-phonon q-points): 8.9 min on 16 vCPUs (AMD EPYC).", "Together these used 9.7 vCPU-hours."]}}